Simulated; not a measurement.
{"formula": "SrFePdP", "space_group": "P4/nmm", "property": "plasma frequency and Fermi velocity", "method": {"name": "r²SCAN", "program": "The DFT code and BoltzTraP2 26.3.1", "known_error": "In our tests on 28 metals, its plasma frequencies missed the measured ones by 13% in the median and were mostly too high, most of all in the magnets Fe and FeSn, at 1.7 and 2.6 times the measured."}, "notes": ["BoltzTraP2 interpolated the bands from 6084 irreducible k-points. The sums over the Fermi surface are at 300 K, without spin–orbit coupling, averaged over magnetic domains. The plasma frequency is Drude's, unscreened. All electrons are taken to have one mean free path λ, which isn't calculated. Correlations that make electrons heavier are left out.", "These are the figures of the magnetic order that is given, and can change much with that order.", "The remaining notes are on the crystal's structure and ground state.", "r²SCAN puts the magnetic metals Cr, Fe and Co too low in energy beside many of their compounds, so one that has been made can seem unstable, most of all where that element is among its competing phases.", "In square sheets of Fe in tetrahedra, r²SCAN gives moments that are too large, and often a gap. Real crystals with such sheets are mostly metals, with smaller moments or, as in FeSe and LiFeAs, no magnetic order.", "r²SCAN can give a metal moments that are too large, or that the real one lacks, and can choose the wrong order."], "caution": "The crystal's structure or ground state is in some doubt; see the notes after the results.", "values": {"plasma_frequency_eV": 3.44, "rms_fermi_velocity_1e5_m_per_s": 4.87, "resistivity_times_mean_free_path_1e-16_ohm_m2": 25.7, "lowest_plasma_frequency_eV": 1.27, "highest_plasma_frequency_eV": 4.12, "resistivity_times_mean_free_path_along_best_axis_1e-16_ohm_m2": 18.8, "resistivity_times_mean_free_path_along_worst_axis_1e-16_ohm_m2": 95.4}, "structure": {"origin_choice": 2, "cell": {"a": 3.83, "c": 10.766}, "sites": [["Sr", "2c", 0.25, 0.25, 0.2719], ["Fe", "2a", 0.75, 0.25, 0], ["Pd", "2b", 0.75, 0.25, 0.5], ["P", "2c", 0.25, 0.25, 0.881]], "relaxed_in": "r²SCAN", "starting_structure": "a calculated one from the Alexandria database"}, "ground_state": {"method": "r²SCAN", "program": "dft", "energy_above_hull_meV_per_atom": 187, "magnetic_order": "antiferromagnetic"}, "notes_on_the_results": {"notes": ["The plasma frequency is 4.12 eV in the ab plane and 1.27 along c, with a root mean square of 3.44. On their own k-mesh, these sums have 0.38 states per eV and atom at the Fermi level.", "The resistivity times λ is 18.8 × 10⁻¹⁶ Ω m² in the ab plane and 95.4 along c, with a harmonic mean of 25.7.", "The remaining notes are on the crystal's structure and ground state.", "In its magnetic order, a distortion strains the crystal by up to 0.9%, which is averaged out in the structure that is given."]}, "run_times": {"this_property": ["r²SCAN single point with band energies, 29 runs (16 atoms, 320 k-points, spin-polarised): from 36 s (bands at 128 k-points) to 3.4 min (bands at 320 k-points) on 16 vCPUs, summing to 46 min.", "BoltzTraP2, band interpolation and Boltzmann transport, 5 runs (16 atoms, 14 bands): from 6 s (50 irreducible k-points) to 25 s (1,972 irreducible k-points) on 4 vCPUs (Intel Xeon), summing to 56 s.", "BoltzTraP2, band interpolation and Boltzmann transport (16 atoms, 14 bands, 6,084 irreducible k-points): 2.5 min on 32 vCPUs (AMD EPYC).", "Together these used 14 vCPU-hours."]}}